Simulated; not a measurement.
{"formula": "Y2ScMgC", "space_group": "P4/mmm", "property": "a calculation that gave no result", "of": {"calculation": "magnetocrystalline anisotropy", "settings": {"functional": "r2SCAN", "self-consistent": false}}, "method": {"name": "magnetocrystalline anisotropy, for the crystal as relaxed in r²SCAN", "program": "dft"}, "caution": "The crystal's structure or ground state is in some doubt; see the notes after the results.", "structure": {"cell": {"a": 5.04, "c": 4.538}, "sites": [["Y", "2e", 0, 0.5, 0.5], ["Sc", "1a", 0, 0, 0], ["Mg", "1c", 0.5, 0.5, 0], ["C", "1b", 0, 0, 0.5]], "relaxed_in": "r²SCAN", "starting_structure": "a calculated one from the Alexandria database"}, "ground_state": {"method": "r²SCAN", "program": "dft", "energy_above_hull_meV_per_atom": 17, "magnetic_order": "ferromagnetic", "kind_of_order_is_decided_in_this_method": false}, "notes_on_the_results": {"notes": ["The anisotropy is not settled, since the spins' response to spin–orbit coupling could not be solved.", "The remaining notes are on the crystal's structure and ground state.", "The magnetic order is undecided, since the lowest states are too close to rank with confidence. DFT often gives a metal weak moments that the real one lacks, so this one's may not be real."]}, "run_times": {"this_calculation": ["r²SCAN single point with force-theorem magnetic anisotropy, stopped by an error (5 atoms, 432 k-points, spin-polarised): 16 s on 16 vCPUs (AMD EPYC)."]}}